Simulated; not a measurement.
{"formula": "Sr4MnF10", "space_group": "I4/m", "property": "band gap and magnetic moments under pressure", "method": {"name": "r²SCAN+U (U = 1.7 eV on Mn), from cells of slightly less and more volume with the shape and atoms relaxed, at 0 K", "program": "dft", "known_error": "In our tests of r²SCAN on nine mostly stiff crystals without moments, the gap's dE/d ln V was on average 1.0 eV from the measured one and its dE/dP 7 meV per GPa, though a soft crystal's error per GPa can be many times that, and those tests say nothing of a magnet's slopes."}, "notes": ["The remaining notes are on the crystal's structure and ground state.", "In our tests on five chlorides and bromides, the gap in r²SCAN with a U was up to 1.5 eV too narrow. We have tested no fluoride, whose gap may be several eV too narrow.", "r²SCAN+U can choose the wrong magnetic order, or give one to a crystal that really has none."], "caution": "Some of these results are doubtful; see the notes after them.", "values": {"gap_slope_with_pressure_meV_per_GPa": 3.5, "gap_slope_with_log_volume_eV": -0.28, "least_direct_gap_slope_with_log_volume_eV": -0.29, "log_moment_slope_with_log_volume": 0.0, "hydrostatic_bulk_modulus_GPa": 80.8}, "structure": {"cell": {"a": 8.957, "c": 5.677}, "sites": [["Sr", "8h", 0.2035, 0.3988, 0], ["Mn", "2a", 0, 0, 0], ["F", "4d", 0, 0.5, 0.25], ["F", "16i", 0.0956, 0.1896, 0.2362]], "relaxed_in": "r²SCAN+U (U = 1.7 eV on Mn)", "starting_structure": "a calculated one from the Alexandria database"}, "ground_state": {"method": "r²SCAN+U", "program": "dft", "energy_above_hull_meV_per_atom": 35, "band_gap_eV": 5.44, "magnetic_order": "ferromagnetic", "kind_of_order_is_decided_in_this_method": false}, "notes_on_the_results": {"notes": ["With 2% less and more volume (steps of 0.02 in ln V), and the shape and atoms relaxed, in the same magnetic order, the pressure changes by +1.69 and −1.54 GPa, which is a bulk modulus of 80.8 GPa. Each 1% of volume changes a by 0.34% and c by 0.33%.", "The r²SCAN+U gap changes by +5 meV when squeezed and by −6 meV when stretched, so dE/d ln V is −0.28 eV and dE/dP is 3.5 meV per GPa.", "The least direct gap changes by +5 meV when squeezed and by −6 meV when stretched, so its dE/d ln V is −0.29 eV and its dE/dP is 3.6 meV per GPa.", "The integral of the spin density's size, which is 0.33 μB per atom, changes by +0.01% when squeezed and by −0.01% when stretched, so d ln m/d ln V is 0.00. The net moment doesn't change.", "A slope of under 1 eV in the volume is within the method's error, so even its sign is unsure.", "The remaining notes are on the crystal's structure and ground state.", "The magnetic order is undecided, since the lowest states are too close to rank with confidence.", "The gap depends on the order: in r²SCAN+U and on the same k-points, another state, with opposed spins and no net moment, has a gap that is 0.24 eV wider."]}, "run_times": {"this_property": ["r²SCAN+U relaxation in a fixed cell, 5 runs (15 atoms, 180 k-points, spin-polarised): from 14 s (1 step) to 32 s (3 steps) on 16 vCPUs, summing to 1.8 min.", "r²SCAN+U single point with band energies, 3 runs (15 atoms, 180 k-points, bands at 26 k-points, spin-polarised): 12 to 15 s each on 16 vCPUs (AMD EPYC), summing to 39 s.", "Together these used 39 vCPU-minutes."]}}